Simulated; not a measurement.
{"material": "rock-salt MgO with 1 Li for Mg and 1 F for O in 16 formula units, in the lowest arrangement found, stress-free", "wanted": "its permittivity, soft modes and gap, as a capacitor's dielectric", "series": ["rock-salt MgO with n times 1 Li for Mg and 1 F for O, in the lowest arrangement found, stress-free: the share changes"], "method": "Plane-wave PAW DFT in VASP 6.6.1 (a patched build, r10), at 0 K and without spin, in a neutral periodic cell, Mg₁₅LiO₁₅F. It has a cutoff of 600 eV, mostly the GW potentials, a correction for Pulay stress, and 16 k-points, moved a quarter of a step off Γ. The learned potential PET-MAD relaxed all 3 distinct arrangements of the added and missing atoms. It then searched for distortions from 40 shaken starts, and PBEsol relaxed its lowest 2 minima and went on from the lowest. Each functional relaxed the atoms and the lattice itself, and went on downhill wherever a vibration at Γ was unstable, alone or with a strain, whose stiffness was taken from the learned potential. So only distortions with this cell's period were tried. Force constants are by central differences: along all 93 directions in PBEsol, and along the soft and polar ones (6 in r²SCAN+rVV10 and 11 in the LDA) in the others, with PBEsol's between the rest. Optical permittivities and Born charges are by perturbation theory, which VASP doesn't have for meta-GGAs. So each permittivity that is labelled r²SCAN+rVV10 has that functional's structure and forces, but PBEsol's optical part and Born charges on that structure. For fields of 1 MV/cm, the atoms are relaxed at fixed strain under the field's forces on their zero-field Born charges, with the symmetry that the field leaves. Gaps are on a finer mesh through Γ. A hybrid's is for the r²SCAN+rVV10 structure, as PBEsol's gap there plus the hybrid's change from it on a coarse mesh. The dielectric-dependent hybrid is PBE0 with its share of exact exchange set to 1 over PBEsol's mean optical permittivity there.", "definitions": "Permittivities are relative and at fixed strain, for one domain with classical ions at 0 K, and have no part from moving walls, hopping defects or carriers. a, b and c are the conventional axes of the ideal rock-salt structure, as this cell deforms them. Where it shears them, values along a, b and c are along the three perpendicular directions that lie nearest to them. A mean is a third of the trace. A numerical range is for every force constant being 0.1 eV/Å² stiffer or softer, and a permittivity is given as over a value where a direction that carries a dipole is too flat to resolve. The permittivity between two fields is the change in electric displacement over the change in field, each applied to the relaxed cell. An axis's soft mode is the lowest transverse vibration that gives at least a tenth of the ions' permittivity along it, or else the one that gives most. Where several give about a tenth, a slight change in the forces can change which that is. A negative frequency is an imaginary one. A polar distortion is one that allows a polarisation which the ions on their ideal sites wouldn't, and may be only a dopant's off-centring. Shifts are from the nearest ideal sites, less the anions' mean shift. Their polarisation has no part from the electrons, and includes that of the atoms that move around a dopant or vacancy, which isn't ferroelectricity. Space groups hold within 0.012 Å, and coordinations are Hoppe's effective ones. A cell's framework is the bonds of the cations on Mg's sites, up to 1.3 times each one's mean length. The cell counts as its phase while it keeps most of the ideal framework's bonds, gains few others, and keeps roughly its shape, so it may be tilted, distorted, or rebuilt around a dopant.", "known_errors": ["Against measurements, where the first method is judged by marks that were set beforehand. In these checks alone, a cell with any polar distortion counts as having a 1/ε of 0, since none of the measured crystals is ferroelectric.", "1/ε of rock-salt oxides at room temperature, in r²SCAN+rVV10, PBEsol and the LDA: 4 values are off by a mean 20%, 32% and 29%, or with signs −18%, −32% and −27% (mark 20%). That passes.", "1/ε between undoped oxides or their axes, in r²SCAN+rVV10, PBEsol and the LDA: 20 changes are off by 23%, 24% and 26% of their mean size (mark 50%); the sign is right in 20, 20 and 20 of 20 (mark 80%). That passes. Scored again afterwards, with each polar cell's own permittivity: 20 changes are off by 24%, 26% and 26% of their mean size; the sign is right in 20, 19 and 20 of 20.", "1/ε with doping or alloying, in rutile, perovskites and MgO, where Al in rutile has only a sign, in r²SCAN+rVV10, PBEsol and the LDA: 7 changes are off by 132%, 122% and 136% of their mean size (mark 50%); the sign is right in 8, 5 and 7 of 10 (mark 80%). That misses. Scored again afterwards, with each polar cell's own permittivity: 7 changes are off by 62%, 72% and 63% of their mean size; the sign is right in 8, 6 and 7 of 10.", "The permittivity in a field has no check against measurements for such oxides.", "Undoped oxides' soft modes at room temperature, in r²SCAN+rVV10, PBEsol and the LDA: 11 values are off by a mean 17%, 27% and 15%, or with signs −14%, −27% and −9% (mark 15%). That misses.", "Undoped oxides' lattice constants at room temperature, in r²SCAN+rVV10, PBEsol and the LDA: 12 values are off by a mean 0.2%, 0.3% and 1.2%, or with signs −0.2%, −0.3% and −1.2% (mark 0.5%). That passes.", "Undoped oxides' optical permittivity, which for the first method is PBEsol's on its structure, in r²SCAN+rVV10, PBEsol and the LDA: 7 values are off by a mean 15%, 16% and 15%, or with signs 15%, 16% and 15% (mark 10%). That misses.", "Undoped oxides' gaps, mostly optical ones, in HSE06, the dielectric-dependent hybrid, r²SCAN+rVV10, PBEsol and the LDA: 18 values are off by a mean 8%, 6%, 29%, 42% and 40%, or with signs −2.6%, 3.0%, −29%, −42% and −40% (mark 10%); 11 changes are off by 38%, 20%, 38%, 48% and 43% of their mean size (mark 50%); the sign is right in 10, 11, 10, 9 and 10 of 11 (mark 80%). That passes.", "Measured films of about Mg₁₃Be₃O₁₆ have a permittivity of 18 (Lee and others), nearly twice MgO's, which this method misses: r²SCAN+rVV10 gives about 9.6, against MgO's 9.5.", "A finer k-mesh moved a soft mode's force constant by up to 0.1 eV/Å² in rutile, anatase and SrTiO₃, which is about 3% of a permittivity of 100, and 30% of one of 1,000. Equivalent axes can differ by as much. Four cases were repeated whole on finer meshes, which moved their gaps by under 1%.", "In the first 63 repeats in Quantum ESPRESSO, with other potentials, PBEsol's 1/ε differed by a median 3%. Soft crystals differed more: KTaO₃'s permittivity was about 330 here and 2,500 there, and BaO's 109 and 75.", "A doped cell is one arrangement, and not an average over them. So the arrangement, and the cell's shape, can decide the sign of a change, and of a trend with the share.", "The learned potential slightly favours polar forms. Of the first 135 cells that were searched again from another seed, two ended lower, by 1 and 4 meV per formula unit. "], "static_permittivity_along_a_b_c": {"r²SCAN+rVV10": [9.21, 9.74, 9.74], "PBEsol": [9.84, 10.5, 10.5], "LDA": [9.2, 9.76, 9.76]}, "mean_static_permittivity": {"r²SCAN+rVV10": 9.56, "PBEsol": 10.3, "LDA": 9.57}, "optical_permittivity_along_a_b_c": {"PBEsol on the r²SCAN+rVV10 structure": [3.09, 3.09, 3.09], "PBEsol": [3.11, 3.11, 3.11], "LDA": [3.05, 3.05, 3.05]}, "along c (the most polarisable axis in PBEsol)": {"static_permittivity's_numerical_range": {"r²SCAN+rVV10": [9.66, 9.82], "PBEsol": [10.4, 10.6], "LDA": [9.68, 9.84]}, "permittivity_between_fields_of_±1_MV_per_cm": {"r²SCAN+rVV10": 9.74, "PBEsol": 10.5, "LDA": 9.76}, "polarisation_gained_in_each_field_uC_per_cm2": {"r²SCAN+rVV10": [0.77, 0.77], "PBEsol": [0.84, 0.84], "LDA": [0.78, 0.78]}, "energy_stored_in_each_field_J_per_cm3": {"r²SCAN+rVV10": [0.39, 0.39], "PBEsol": [0.42, 0.42], "LDA": [0.39, 0.39]}}, "soft_mode_along_a_b_c_per_cm": {"r²SCAN+rVV10": [422, 385, 385], "PBEsol": [401, 364, 364], "LDA": [423, 410, 410]}, "its_share_of_the_ions'_permittivity": {"r²SCAN+rVV10": [0.44, 0.12, 0.12], "PBEsol": [0.63, 0.11, 0.11], "LDA": [0.57, 0.23, 0.23]}, "the_cell's_lowest_and_highest_optical_vibration_per_cm": {"PBEsol": [237, 595]}, "gap_eV": {"r²SCAN+rVV10": 5.61, "PBEsol": 4.53, "LDA": 4.9, "HSE06": 6.55, "dielectric-dependent hybrid": 8.04}, "dielectric-dependent_hybrid's_share_of_exact_exchange": 0.323, "space_group": {"r²SCAN+rVV10": "I4mm, barely polar", "PBEsol": "I4mm, barely polar", "LDA": "I4mm, barely polar"}, "a_b_c_A": {"r²SCAN+rVV10": [4.179, 4.19, 4.19], "PBEsol": [4.202, 4.215, 4.215], "LDA": [4.154, 4.163, 4.163]}, "angles_deg": {"r²SCAN+rVV10": [90.0, 90.0, 90.0], "PBEsol": [90.0, 90.0, 90.0], "LDA": [90.0, 90.0, 90.0]}, "volume_per_formula_unit_A3": {"r²SCAN+rVV10": 18.34, "PBEsol": 18.66, "LDA": 18.0}, "mean_polar_shift_of_Mg_along_a_b_c_A": {"r²SCAN+rVV10": [-0.006, 0.0, 0.0], "PBEsol": [-0.007, 0.0, 0.0], "LDA": [-0.006, 0.0, 0.0]}, "polarisation_of_the_ions'_shifts_by_formal_charges_uC_per_cm2": {"r²SCAN+rVV10": 0.6, "PBEsol": 0.6, "LDA": 0.5}, "what_explains_them_in_r²SCAN+rVV10": {"by_element": {"Mg": {"mean_bond_A": 2.089, "shortest_bond_A": 1.989, "coordination": 6.0, "largest_shift_A": 0.08, "mean_PBEsol_born_charge_along_a_b_c_e": [1.96, 1.95, 1.95]}, "Li": {"mean_bond_A": 2.112, "shortest_bond_A": 1.976, "coordination": 5.7, "largest_shift_A": 0.14, "mean_PBEsol_born_charge_along_a_b_c_e": [0.98, 1.1, 1.1]}, "O": {"largest_shift_A": 0.04, "mean_PBEsol_born_charge_along_a_b_c_e": [-1.94, -1.93, -1.93]}, "F": {"largest_shift_A": 0.05, "mean_PBEsol_born_charge_along_a_b_c_e": [-1.26, -1.41, -1.41]}}, "framework's_bonds": {"ideal": 96, "lost": 0, "new": 0}, "valence_edge": {"over_the_mean_potential_at_the_oxygen_cores_eV": 121.26, "elements'_shares": {"O": 0.97}}, "conduction_edge": {"over_the_mean_potential_at_the_oxygen_cores_eV": 126.87, "elements'_shares": {"Mg": 0.48, "O": 0.47}}}, "changes": {"from": "rock-salt MgO, stress-free", "1000 over the mean static permittivity": {"r²SCAN+rVV10": -1.1, "PBEsol": -1.9, "LDA": -1.8, "methods_agree_on_the_sign": "yes"}, "the permittivity between fields of ±1 MV/cm along the most polarisable axis": {"r²SCAN+rVV10": 0.27, "PBEsol": 0.4, "LDA": 0.36, "methods_agree_on_the_sign": "too close to tell"}, "the gap, in eV": {"r²SCAN+rVV10": -0.14, "PBEsol": -0.12, "LDA": -0.14, "HSE06": -0.11, "dielectric-dependent hybrid": -0.07, "methods_agree_on_the_sign": "yes"}}, "r²SCAN+rVV10_structure": {"cell_A": [[4.179, 4.19, 4.19], [4.179, 4.19, -4.19], [-4.179, 4.19, -4.19]], "fractional_positions": {"Mg": "0.2410 0.0025 0.7386; 0.0000 0.2500 0.2500; 0.9948 0.0024 0.9976; 0.2410 0.2614 0.9975; 0.0000 0.7500 0.7500; 0.0052 0.4973 0.5027; 0.2530 0.4967 0.2563; 0.2530 0.7437 0.5033; 0.5000 0.0024 0.5027; 0.7590 0.0025 0.2565; 0.7470 0.2496 0.5033; 0.7470 0.4967 0.7504; 0.5000 0.7404 0.2596; 0.5000 0.4973 0.9976; 0.7590 0.7435 0.9975", "Li": "0.5000 0.2660 0.7340", "O": "0.0000 0.9999 0.5001; 0.0043 0.2478 0.7522; 0.0000 0.4999 0.0001; 0.2527 0.9997 0.2476; 0.5000 0.5025 0.4975; 0.9957 0.7521 0.2479; 0.2456 0.5026 0.7518; 0.2456 0.2482 0.4974; 0.5000 0.2478 0.2479; 0.7544 0.9937 0.7518; 0.5000 0.7521 0.7522; 0.2527 0.7524 0.0003; 0.7473 0.5050 0.2476; 0.7544 0.2482 0.0063; 0.7473 0.7524 0.4950", "F": "0.5000 0.9935 0.0065"}}, "run_times": ["a search with the learned potential PET-MAD (32 atoms): 78 s on 16 vCPUs (Intel Xeon).", "PBEsol relaxation in VASP, 3 runs (32 atoms): 66 to 98 s each on 32 vCPUs (AMD EPYC).", "PBEsol forces on displaced atoms in VASP, 3 runs (32 atoms): 360 to 404 s each on 32 vCPUs (AMD EPYC).", "r²SCAN+rVV10 relaxation in VASP (32 atoms): 408 s on 32 vCPUs (Intel Xeon).", "PBEsol permittivity and Born charges by perturbation theory in VASP, 2 runs (32 atoms): 323 to 361 s each on 32 vCPUs (AMD EPYC).", "r²SCAN+rVV10 forces on displaced atoms in VASP, 2 runs (32 atoms): 392 to 511 s each on 32 vCPUs (AMD EPYC).", "r²SCAN+rVV10 relaxation under constant forces in VASP (32 atoms): 314 s on 32 vCPUs (AMD EPYC).", "r²SCAN+rVV10 levels on a fine mesh in VASP (32 atoms): 153 s on 32 vCPUs (AMD EPYC).", "PBEsol relaxation under constant forces in VASP (32 atoms): 145 s on 32 vCPUs (Intel Xeon).", "PBEsol levels on a fine mesh in VASP, 2 runs (32 atoms): 75 to 79 s each on 32 vCPUs (Intel Xeon).", "LDA relaxation in VASP (32 atoms): 75 s on 32 vCPUs (AMD EPYC).", "LDA forces on displaced atoms in VASP, 3 runs (32 atoms): 61 to 164 s each on 32 vCPUs (AMD EPYC, Intel Xeon).", "LDA permittivity and Born charges by perturbation theory in VASP (32 atoms): 353 s on 32 vCPUs (AMD EPYC).", "LDA relaxation under constant forces in VASP (32 atoms): 56 s on 32 vCPUs (Intel Xeon).", "LDA levels on a fine mesh in VASP (32 atoms): 90 s on 32 vCPUs (AMD EPYC).", "HSE06 single point in VASP (32 atoms): 302 s on 32 vCPUs (AMD EPYC).", "dielectric-dependent hybrid single point in VASP (32 atoms): 352 s on 32 vCPUs (AMD EPYC)."]}